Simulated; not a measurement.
{"formula": "MnFe2Pd9", "space_group": "P4/mmm", "property": "Bader charges", "method": {"name": "r²SCAN, with Bader's analysis of the density", "program": "our DFT code", "known_error": "In our tests on over 100 crystals, our DFT code's and VASP's mean charges of an element differed by 0.01 e in the median, and by about 0.3 e at most, in perchlorates, where our DFT code's match a calculation with all the electrons."}, "notes": ["Sites are numbered by element in the order of the structure's list, and are given only where an element's atoms differ by 0.05 e or more.", "A Bader charge is not an oxidation state: in a salt it's usually smaller, and in an alloy it also counts how the atoms share the space.", "Our own script averages the atoms' charges, and gives any maximum of the density on a bond between two like atoms of a non-metal or metalloid to those atoms.", "Electrons between the atoms, as in an electride, count as an atom's unless the density has a maximum there.", "The remaining notes are on the crystal's structure and ground state.", "r²SCAN puts the magnetic metals Cr, Fe and Co too low in energy beside many of their compounds, so one that has been made can seem unstable, most of all where that element is among its competing phases.", "r²SCAN can give a metal moments that are too large, or that the real one lacks, and can choose the wrong order."], "values": {"mean_charges_e": {"Mn": 0.95, "Fe": 0.84, "Pd": -0.29}, "charges_of_unlike_sites_e": {"Pd1": -0.35, "Pd2": -0.27, "Pd3": -0.27, "Pd4": -0.3}, "mean_basin_volumes_Å3": {"Mn": 10.9, "Fe": 10.8, "Pd": 15.8}}, "structure": {"cell": {"a": 3.871, "c": 11.627}, "sites": [["Mn", "1a", 0, 0, 0], ["Fe", "2g", 0, 0, 0.3327], ["Pd", "1c", 0.5, 0.5, 0], ["Pd", "2e", 0, 0.5, 0.5], ["Pd", "2h", 0.5, 0.5, 0.3353], ["Pd", "4i", 0, 0.5, 0.1708]], "relaxed_in": "r²SCAN", "starting_structure": "a calculated one from the Alexandria database"}, "ground_state": {"method": "r²SCAN", "program": "our DFT code", "energy_above_hull_meV_per_atom": 1, "magnetic_order": "ferromagnetic"}, "run_times": {"this_property": ["Our DFT code, r²SCAN single point with Bader charges (12 atoms, 486 k-points, spin-polarised): 38 s on 16 vCPUs (AMD EPYC)."]}}